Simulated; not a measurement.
{"what": "The least recoil energy that knocks WCl off a surface, as in sputtering and in the ion step of plasma atomic layer etching", "surface": "bare W(110), then modified (added Cl: 6 in the cell, or 7.1 per nm²)", "kick": "It's given to the group WCl, led by its W, with ligands that it shared with its neighbours, along the outward normal. All its atoms get the same velocity, whereas a real collision usually hits one. Of a recoil of the W alone, only 84% would be the motion of the group as a whole, so its threshold could be quite different.", "series": "Other records change the material, its ending, the modifier, its coverage, the kicked atoms or the angle.", "method": "Born–Oppenheimer molecular dynamics in plane-wave PAW DFT, with r²SCAN in VASP, a cutoff of 400 eV and no dipole correction. It has a shifted 2×2 mesh, Gaussian smearing of 0.2 eV, whose free energy it follows, and the PAW files Cl and W.", "search": "The kicked atoms are given one common velocity, and the rest start still, at 0 K. Velocity Verlet moves them on VASP's forces, with no thermostat and a time step that keeps each move under about 0.1 Å. As bonds stretch, the electrons are solved again from spin-polarised starts, and a lower state is taken. A trial near the threshold then goes back to about where that state became the lower. The energy that it still gains is added to the outward motion of the kicked atoms and their ligands. A trial ends once the leading atom has turned back, or has come clear, with whatever it carries, by 2.5 Å more than the covalent radii's sum and at least 4 Å, or by 0.8 Å less once it's over the whole slab and pulled by under 0.2 eV/Å. One that does neither in 1.6 ps or 700 steps, or that nears the slab's next image, counts as not leaving. One that is clear counts as leaving if it has energy to spare. That is its kinetic energy along the normal, less the binding that remains and the numerical drift of the total energy, of which a hot molecule, or one with atoms that weren't kicked, is charged only its rise's share. The binding comes from the slab and the fragment calculated apart, each neutral and as it stands. Kicks are tried until one that takes it off and one that doesn't lie within 6%. That assumes that a stronger kick never does less, which can fail where the atom runs into others or can take them with it. Where that seemed likely, a weaker kick was tried too.", "limits": "This is one site and one direction, and counts only the first flight. What leaves is taken to be neutral, and the electrons stay in their lowest state that was found. Their total spin is free to change, which a real flight may be too quick for, and would then cost more. There are no vibrations, which would spread the threshold, and no spin–orbit coupling, which would lower it for a heavy open-shell atom. It isn't the ion energy at which sputtering begins, since an ion passes on only part of its energy, and that has to be turned outwards.", "check_against_measurements": "Three thresholds in r²SCAN were checked against electron-beam damage. A threshold's largest part is the energy to free an atom, which was checked by 24 elements' cohesive energies, without zero-point or spin–orbit terms. In r²SCAN those are a mean of 0.36 eV (6%) off, and the differences between elements 0.51 eV (25%), of which 94% have the right sign. The three thresholds meet the marks that were set beforehand, but those differences miss theirs, of 20%, so a comparison between elemental solids is rough. W's own cohesive energy is 8.06 eV, 9.4% under the measured one (Kittel, 2005). Its bonds to other elements weren't checked.", "slab": "W₆₀Cl₆, over 85 Å². The slab was cut from the bulk crystal, with 5 atomic layers. The lowest 2 are held at the bulk's places. The modified layer is the lowest, in r²SCAN+rVV10 in our DFT code, of those that learned potentials proposed after 12,001 trial structures. A plasma leaves a layer that is less ordered, and often thicker. Its lattice is r²SCAN+rVV10's, from our DFT code. Its free atoms were relaxed in r²SCAN in VASP, to a largest force of 0.03 eV/Å.", "threshold_in_r²SCAN": {"eV": 12.3, "between_eV": [12.02, 12.68], "found": "as the middle of those two kicks, to within 2.7%", "the_W_leaves_just_above_it_as": "WCl", "ratio_to_the_frozen_removal_energy": 1.19}, "the_kicked_atoms": {"about": "In r²SCAN, before the kick. Bonds are judged by distance, up to 1.25 times the covalent radii's sum, but none is counted between a compound's cations, and only one for an H on a non-metal. Bader's charges scatter by about 0.1 e between like atoms.", "kicked_mass_Da": 219.3, "depth_of_the_W_under_the_highest_atom_Å": 1.93, "bonds_to_the_rest_Å": {"W–W": [2.63, 2.65, 2.75, 2.75, 2.83, 2.84, 3.09, 3.19, 3.19, 3.22], "W–Cl": [2.67], "Cl–W": [2.45, 2.59]}, "bonds_within_the_group_Å": {"W–Cl": [2.68]}, "in_the_way": "Going straight, a kicked W would pass 1.91 Å from Cl 62. They're 2.67 Å apart at rest, and their covalent radii sum to 2.64. So it probably has to squeeze past, and the threshold may not be a measure of its bonds alone.", "Bader_charges_e": {"the_kicked_W": 0.23, "the_whole_group": -0.35, "mean_of_the_atoms_that_hold_it": {"Cl": -0.58, "W": 0.16}}}, "frozen_removal_energy": {"about": "The energy to take the kicked atoms far away with every atom frozen, theirs and the slab's, as single points on the r²SCAN structure. The slab and the free atoms are each neutral, and each the lowest that a few starting spins led to. The other methods start from r²SCAN's electronic states, and only rVV10 has long-range dispersion. Nothing relaxes, so it's more than a desorption energy.", "eV": {"r²SCAN": 10.36, "r²SCAN+rVV10": 10.97, "PBEsol": 11.81, "RPBE": 9.16}, "the_methods": "agree that it costs energy", "spread_eV": 2.64, "spread_%_of_r²SCAN's": 25.5, "moments_in_r²SCAN_μB": {"free WCl": 5, "the slab that is left": 0.07}}, "trials_in_r²SCAN": [{"kick_eV": 12.02, "outcome": "the W turned back", "after_fs": 450, "steps_calculated": 113, "highest_rise_of_the_group's_centre_Å": 3.79, "gained_by_changes_of_spin_state_eV": 0.01, "drift_of_the_total_energy_%_of_the_kick": 0.0}, {"kick_eV": 12.68, "outcome": "WCl leaves", "after_fs": 349, "steps_calculated": 92, "highest_rise_of_the_group's_centre_Å": 4.6, "kinetic_energy_along_the_normal_eV": 0.25, "binding_that_remains_eV": 0.14, "spare_eV": 0.12, "gained_by_changes_of_spin_state_eV": 0.01, "drift_of_the_total_energy_%_of_the_kick": -0.1}, {"kick_eV": 13.38, "outcome": "WCl leaves", "after_fs": 291, "steps_calculated": 81, "highest_rise_of_the_group's_centre_Å": 4.84, "kinetic_energy_along_the_normal_eV": 0.9, "binding_that_remains_eV": 0.12, "spare_eV": 0.78, "gained_by_changes_of_spin_state_eV": 0.02, "drift_of_the_total_energy_%_of_the_kick": -0.1}, {"kick_eV": 14.81, "outcome": "WCl leaves", "after_fs": 255, "steps_calculated": 77, "highest_rise_of_the_group's_centre_Å": 5.27, "kinetic_energy_along_the_normal_eV": 2.33, "binding_that_remains_eV": 0.07, "spare_eV": 2.27, "gained_by_changes_of_spin_state_eV": 0.02, "drift_of_the_total_energy_%_of_the_kick": -0.1}], "the_slowest_flight_that_left": {"about": "In r²SCAN, after the kick of 12.68 eV. The rise, the kinetic energy and the pull are along the normal, for the centre of mass of the kicked atoms with any ligands that hung on them, less any that have broken away. Their moment is that within the PAW spheres, which hold only part of it.", "columns": ["fs", "rise_Å", "kinetic_energy_eV", "the_cell's_potential_energy_eV", "pull_back_eV_per_Å", "moment_μB"], "rows": [[16.15, 0.53, 11.25, 1.39, 4.36, 0.0], [33.79, 1.05, 8.59, 3.41, 5.36, 0.0], [53.72, 1.56, 6.47, 4.62, 3.37, 1.95], [76.16, 2.06, 4.84, 6.67, 3.3, 2.45], [101.92, 2.54, 3.29, 8.03, 3.01, 3.26], [136.14, 3.05, 1.91, 9.51, 2.31, 3.63], [176.33, 3.5, 1.07, 9.89, 1.5, 3.63], [241.58, 4.02, 0.48, 10.34, 0.72, 3.92], [330.89, 4.51, 0.27, 10.39, 0.22, 4.0]], "hardest_pull_eV_per_Å": 5.44, "at_a_rise_of_Å": 0.96, "as_WCl_comes_clear": {"angle_from_the_normal_deg": 40, "kinetic_energy_of_its_sideways_motion_eV": 0.17, "kinetic_energy_of_its_rotation_and_vibration_eV": 0.72, "kinetic_energy_of_the_slab_eV": 1.5, "largest_move_of_an_atom_of_the_slab_Å": 1.06}}, "tests_of_the_method": {"The frozen removal energy in r²SCAN on a shifted 4×4 mesh": {"eV": 10.38, "difference_eV": 0.02, "difference_%": 0.2}}, "structure": {"about": "In Å, with atoms counted from 0.", "cell": [[10.485, 0.0, 0.0], [-3.813, 8.088, 0.0], [0.0, 0.0, 24.9]], "symbols": ["W", "W", "W", "W", "W", "W", "W", "W", "W", "W", "W", "W", "W", "W", "W", "W", "W", "W", "W", "W", "W", "W", "W", "W", "W", "W", "W", "W", "W", "W", "W", "W", "W", "W", "W", "W", "W", "W", "W", "W", "W", "W", "W", "W", "W", "W", "W", "W", "W", "W", "W", "W", "W", "W", "W", "W", "W", "W", "W", "W", "Cl", "Cl", "Cl", "Cl", "Cl", "Cl"], "positions": [[-0.477, 4.718, 2.0], [0.0, 7.414, 2.0], [1.43, 0.674, 2.0], [1.906, 3.37, 2.0], [2.383, 6.066, 2.0], [4.289, 2.022, 2.0], [4.766, 4.718, 2.0], [5.242, 7.414, 2.0], [6.672, 0.674, 2.0], [7.149, 3.37, 2.0], [-2.86, 6.066, 2.0], [-0.953, 2.022, 2.0], [0.953, 5.392, 4.235], [5.242, 0.0, 4.235], [2.86, 1.348, 4.235], [3.336, 4.044, 4.235], [3.813, 6.74, 4.235], [5.719, 2.696, 4.235], [6.196, 5.392, 4.235], [0.0, 0.0, 4.235], [8.102, 1.348, 4.235], [-1.906, 4.044, 4.235], [-1.43, 6.74, 4.235], [0.477, 2.696, 4.235], [2.384, 6.063, 6.463], [6.67, 0.676, 6.481], [4.29, 2.019, 6.463], [4.764, 4.72, 6.481], [5.241, 7.415, 6.456], [7.147, 3.371, 6.456], [-2.859, 6.069, 6.479], [1.434, 0.673, 6.462], [-0.952, 2.025, 6.479], [-0.472, 4.717, 6.462], [0.004, 7.407, 6.488], [1.91, 3.363, 6.488], [3.812, 6.737, 8.707], [8.109, 1.336, 8.677], [5.719, 2.693, 8.707], [6.203, 5.38, 8.677], [0.003, -0.001, 8.704], [-1.903, 4.043, 8.704], [-1.426, 6.734, 8.708], [2.866, 1.337, 8.728], [0.481, 2.69, 8.708], [0.96, 5.381, 8.728], [5.245, -0.006, 8.708], [3.339, 4.038, 8.709], [5.256, 7.39, 10.8], [-0.976, 2.013, 10.908], [7.163, 3.346, 10.8], [-2.883, 6.056, 10.908], [1.422, 0.691, 10.823], [-0.484, 4.735, 10.823], [0.047, 7.324, 10.954], [4.268, 2.036, 10.815], [1.953, 3.28, 10.954], [2.362, 6.08, 10.815], [6.703, 0.69, 10.916], [4.797, 4.734, 10.916], [-1.865, 7.47, 12.829], [3.053, 4.844, 12.823], [-5.525, 0.8, 12.823], [6.596, 4.512, 12.883], [0.041, 3.426, 12.829], [-1.983, 0.468, 12.883]], "held_atoms": [0, 1, 2, 3, 4, 5, 6, 7, 8, 9, 10, 11, 12, 13, 14, 15, 16, 17, 18, 19, 20, 21, 22, 23], "kicked_atoms": [54, 60], "direction_of_the_kick": [0, 0, 1], "moves_of_over_0.2_Å_by_the_end_of_the_trial_at_12.68_eV": {"W 54": [-1.7, 0.18, 4.81], "Cl 60": [2.5, -0.21, 3.48], "Cl 61": [0.06, 0.2, 0.16], "Cl 62": [0.13, -1.02, -0.29], "Cl 63": [0.19, 0.11, 0.0], "Cl 65": [0.22, 0.04, 0.08]}}, "run_times": ["r²SCAN relaxation in VASP (66 atoms): 1,658 s on 32 vCPUs (AMD EPYC).", "single point in VASP (r²SCAN), 7 runs (64 to 66 atoms): 331 to 945 s each on 32 vCPUs (AMD EPYC, Intel Xeon).", "single points of a free atom or molecule in VASP, in several spin states (r²SCAN), 4 runs (2 atoms): 186 to 260 s each on 16 vCPUs (AMD EPYC, Intel Xeon).", "a leg of a r²SCAN trajectory in VASP, 18 runs (66 atoms): 1,573 to 6,362 s each on 32 vCPUs (AMD EPYC, Intel Xeon).", "single points in VASP (r²SCAN, r²SCAN+rVV10, PBEsol, RPBE), 2 runs (64 to 66 atoms): 322 to 542 s each on 32 vCPUs (AMD EPYC).", "single points of a free atom or molecule in VASP, in several spin states (r²SCAN, r²SCAN+rVV10, PBEsol, RPBE) (2 atoms): 238 s on 16 vCPUs (AMD EPYC).", "r²SCAN single point in VASP, with Bader's charges by critic2 (66 atoms): 259 s on 32 vCPUs (AMD EPYC)."]}